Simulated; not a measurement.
{"formula": "Gd2AlGe2", "space_group": "C2/c", "property": "magnetic moments under pressure", "method": {"name": "r²SCAN, from cells of slightly less and more volume with the shape and atoms relaxed, at 0 K", "program": "dft", "known_error": "In our tests of r²SCAN on three strongly magnetic metals, the net moment's fall with pressure was within 12% of the measured one in two of them, but three times too small in YFe₂, and in 29 crystals whose d ln m/d ln V was 1 or more, another meta-GGA found no magnetic order in half, and typically differed by a factor of two in the rest."}, "notes": ["The remaining notes are on the crystal's structure and ground state.", "r²SCAN can choose the wrong magnetic order in a metal."], "values": {"log_moment_slope_with_log_volume": 0.02, "hydrostatic_bulk_modulus_GPa": 81.4}, "structure": {"cell": {"a": 10.205, "b": 5.667, "c": 7.755, "beta": 104.97}, "sites": [["Gd", "8f", 0.1456, 0.1289, 0.1476], ["Al", "4e", 0, 0.659, 0.25], ["Ge", "8f", 0.1366, 0.3716, 0.4981]], "relaxed_in": "r²SCAN", "starting_structure": "a measured one from the Crystallography Open Database"}, "ground_state": {"method": "r²SCAN", "program": "dft", "energy_above_hull_meV_per_atom": 0, "magnetic_order": "ferromagnetic"}, "notes_on_the_results": {"notes": ["With 2% less and more volume (steps of 0.02 in ln V), and the shape and atoms relaxed, in the same magnetic order, the pressure changes by +1.70 and −1.56 GPa, which is a bulk modulus of 81.4 GPa. Each 1% of volume changes a by 0.42%, b by 0.28% and c by 0.31%, and the angles too.", "The integral of the spin density's size, which is 3.08 μB per atom, changes by −0.03% when squeezed and by +0.03% when stretched, so d ln m/d ln V is 0.02. The net moment changes by +0.001 and −0.001 μB per formula unit."]}, "run_times": {"this_property": ["r²SCAN relaxation in a fixed cell, 7 runs (10 atoms, 400 k-points, spin-polarised): from 43 s (3 steps) to 78 s (4 steps) on 16 vCPUs (AMD EPYC), summing to 6.7 min."]}}